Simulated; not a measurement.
{"reaction": "ZnCl2(OMe2) → ZnCl2 + Me2O", "what": "Loss of OMe2 from dichloro(dimethyl ether)zinc as a neutral molecule, in the gas", "ligands": {"OMe2": "dimethyl ether"}, "about": "Each species is calculated as one uncharged molecule in vacuum, in its lowest form found, whatever its form in a real solid, liquid or vapour. Molecules are chosen to fill series, and some have never been made.", "series": ["Loss of OMe2 from MCl2(OMe2) as a neutral molecule, in the gas", "Loss of L from ZnCl2L as a neutral molecule, in the gas", "Loss of OMe2 from Zn(OMe2)Z2 as a neutral molecule, in the gas"], "method": {"program": "The DFT code, in Gaussian basis sets, with all electrons and scalar relativity (X2C).", "structures": "Shapes, conformers and spins were searched with the learned potential OrbMol-v2. The lowest few of each spin were then relaxed in PBE0-D3(BJ), which also gave the harmonic vibrations. That used x2c-TZVPPall on C and H, and the energies' basis on other atoms.", "energies": "Single points on those structures, each with a search for lower electronic states, in x2c-TZVPPall (quadruple zeta from K on) with added diffuse functions, and with no counterpoise correction. Open shells are unrestricted, and so is a singlet where that lowers it. Each species has the spin that is lowest in ωB97M-V, which is the main method. ωB97M(2) is a double hybrid.", "CCSD(T)": "On restricted Hartree–Fock orbitals, in x2c-TZVPPall, plus MP2's change on going to x2c-QZVPPall with added diffuse functions. Hf to Hg instead have cc-pwCVTZ-PP and cc-pwCVQZ-PP, with core potentials. The valence is correlated, with any shells just under it, and the rest is frozen. It isn't extrapolated to a complete basis.", "thermal_terms": "An ideal gas at 1 bar, of rigid rotors with PBE0-D3(BJ)'s unscaled harmonic vibrations. The entropy of modes under about 100 cm⁻¹ is damped by Grimme's formula. Only one conformer counts, so entropies and free energies of floppy molecules are rough. All the methods share these terms, and the spin–orbit shift.", "charges_and_bond_orders": "Intrinsic charges and spin populations come from the DFT code's own form of intrinsic atomic orbitals, and bond orders are Wiberg–Mayer indices in similar orbitals.", "spin_orbit_coupling": "Only degenerate radicals' first-order lowering is counted, from their PBE0 orbitals, or for a free atom from the DFT code's built-in PBE atom."}, "check_against_measurements": "This reaction counts as unchecked, as the check had too few cases like it. On 25 measured binding enthalpies of neutral ligands (mostly CO on transition metals, and amines and ethers on group 13), ωB97M-V is off by a mean of 13 kJ/mol (12%), and misses the marks that were set beforehand.", "check_of_the_search": "Of 139 random reactions that were searched again, with 2.5 times the effort and other random starts, 0 of 263 species and 2 of 32 saddles came out over 4 kJ/mol lower. The largest fall in a barrier was 41 kJ/mol (13%). The reaction enthalpies moved by a mean of 0.1 kJ/mol (0.04%). That leaves out 1 whose repeat hadn't ended.", "products_less_reactants": {"enthalpy_at_298_K_kJ_per_mol": {"ωB97M-V": 68.6, "PBE0-D3(BJ)": 65.1, "r²SCAN-D4": 68.6, "ωB97M(2)": 71.1, "CCSD(T)": 78.0}, "agreement": "The 5 values agree on its sign. They span 13 kJ/mol, or 19% of ωB97M-V's.", "its_parts_kJ_per_mol": {"ωB97M-V electronic energy": 74.5, "spin–orbit shift": 0.0, "PBE0-D3(BJ) zero-point energy": -5.3, "heating to 298 K": -0.5}, "PBE0-D3(BJ)_entropy_at_298_K_J_per_mol_K": 131, "ωB97M-V_Gibbs_energy_at_1_bar_kJ_per_mol": {"298 K": 29, "500 K": 1, "700 K": -26}, "D3(BJ)_dispersion's_part_of_PBE0's_value_kJ_per_mol": 11.7}, "the_broken_bond_in_PBE0-D3(BJ)": {"ligand": "OMe2", "distances_Å": {"Zn–O": 2.093}, "bond_order": 0.12, "relaxed_force_constant_N_per_m": 66, "ligand's_intrinsic_charge_e": 0.03, "ligand's_Bader_charge_e": 0.05, "electronic_energy_to_part_the_unrelaxed_fragments_kJ_per_mol": 95, "their_relaxation_afterwards_kJ_per_mol": {"the rest": -21, "the ligand": -3}}, "ceilings_on_the_rate": {"method": "A rough ceiling, as no path was searched: the equilibrium constant, times the rate at which the two products would rejoin if every collision of hard spheres 5 Å across did so, and at most kT/h. A barrier to rejoining, a change of spin or the need to line up makes the real rate lower, perhaps by powers of ten. It's the forward rate alone, in the high-pressure limit, so a small molecule at a reactor's pressure can be far slower, and a surface far faster. The rates aren't checked against measurements, and an error of 10 kJ/mol changes one 8-fold at 300 °C. The methods share their entropies, whose error can be tenfold too, and isn't in the spread.", "200 °C": {"log10_of_the_rate_per_s": {"ωB97M-V": 9.3, "PBE0-D3(BJ)": 9.6, "r²SCAN-D4": 9.3, "ωB97M(2)": 9.0, "CCSD(T)": 8.2}, "spread_across_methods_in_powers_of_ten": 1.4, "in_ωB97M-V": {"set_by": "the products' parting", "ΔH_kJ_per_mol": 67, "log10_of_the_prefactor_of_exp(−ΔH/RT)_per_s": 16.6}}, "300 °C": {"log10_of_the_rate_per_s": {"ωB97M-V": 10.6, "PBE0-D3(BJ)": 10.9, "r²SCAN-D4": 10.6, "ωB97M(2)": 10.4, "CCSD(T)": 9.7}, "spread_across_methods_in_powers_of_ten": 1.2, "in_ωB97M-V": {"set_by": "the products' parting", "ΔH_kJ_per_mol": 65, "log10_of_the_prefactor_of_exp(−ΔH/RT)_per_s": 16.5}}, "400 °C": {"log10_of_the_rate_per_s": {"ωB97M-V": 11.5, "PBE0-D3(BJ)": 11.8, "r²SCAN-D4": 11.5, "ωB97M(2)": 11.3, "CCSD(T)": 10.8}, "spread_across_methods_in_powers_of_ten": 1.0, "in_ωB97M-V": {"set_by": "the products' parting", "ΔH_kJ_per_mol": 64, "log10_of_the_prefactor_of_exp(−ΔH/RT)_per_s": 16.5}}}, "species": [{"species": "ZnCl2(OMe2)", "name": "dichloro(dimethyl ether)zinc", "formula": "C2H6Cl2OZn", "spin": "singlet", "starts_relaxed": {"by the learned potential": 40, "by DFT, until clearly higher": 1}, "in_PBE0-D3(BJ)": {"bonds_to_the_centre": [{"ligand": "Cl", "count": 2, "distances_Å": {"Zn–Cl": 2.115}, "bond_order": 0.45, "relaxed_force_constant_N_per_m": 219, "ligand's_intrinsic_charge_e": -0.7}, {"ligand": "OMe2", "count": 1, "distances_Å": {"Zn–O": 2.093}, "bond_order": 0.12, "relaxed_force_constant_N_per_m": 66, "ligand's_intrinsic_charge_e": 0.03}], "angles_degrees": {"Cl–Zn–Cl": [151], "Cl–Zn–O": [104]}, "centre's_charge_e": {"intrinsic": 1.38, "Bader": 1.17}, "dipole_moment_D": 5.43, "highest_filled_level_eV": -8.37, "orbital_gap_eV": 7.57, "zero_point_energy_kJ_per_mol": 221.5, "entropy_at_298_K_J_per_mol_K": 407, "strongest_harmonic_infrared_bands_[cm⁻¹,km/mol]": [[459, 73], [945, 104], [1118, 66], [1193, 64], [3038, 87]], "atoms_Å": "Zn 0.000 0.000 0.000; Cl 0.146 -1.465 1.518; Cl 0.814 1.056 -1.642; C -2.431 1.856 -0.572; O -1.910 0.819 0.248; C -2.820 0.391 1.251; H -1.665 2.106 -1.303; H -3.334 1.508 -1.080; H -2.666 2.730 0.039; H -3.066 1.228 1.910; H -3.733 0.010 0.786; H -2.332 -0.398 1.817"}}, {"species": "ZnCl2", "name": "zinc dichloride", "formula": "Cl2Zn", "spin": "singlet", "starts_relaxed": {"by the learned potential": 8, "by DFT, until clearly higher": 3}, "in_PBE0-D3(BJ)": {"bonds_to_the_centre": [{"ligand": "Cl", "count": 2, "distances_Å": {"Zn–Cl": 2.066}, "bond_order": 0.51, "relaxed_force_constant_N_per_m": 273, "ligand's_intrinsic_charge_e": -0.67}], "angles_degrees": {"Cl–Zn–Cl": [180]}, "centre's_charge_e": {"intrinsic": 1.34, "Bader": 1.11}, "dipole_moment_D": 0.0, "highest_filled_level_eV": -9.17, "orbital_gap_eV": 7.49, "zero_point_energy_kJ_per_mol": 6.6, "entropy_at_298_K_J_per_mol_K": 274, "strongest_harmonic_infrared_bands_[cm⁻¹,km/mol]": [[109, 24], [519, 76]], "atoms_Å": "Zn 0.000 0.000 0.000; Cl 1.932 -0.176 0.710; Cl -1.933 0.175 -0.709"}}, {"species": "Me2O", "name": "dimethyl ether", "formula": "C2H6O", "smiles": "COC", "spin": "singlet"}], "run_times": ["search over shapes, conformers and spins, with the learned potential OrbMol-v2, 3 runs (3 to 12 atoms): 10 to 75 s each on 4 vCPUs (AMD EPYC, Intel Xeon).", "PBE0-D3(BJ) relaxations and vibrations, in the DFT code, 3 runs (3 to 12 atoms): 11 to 204 s each on 4 vCPUs (AMD EPYC).", "single points in four functionals, with PBE0's charges and bond orders, in the DFT code, 3 runs (3 to 12 atoms): 15 to 89 s each on 4 vCPUs (AMD EPYC).", "CCSD(T) in a triple-zeta basis, and MP2 in a quadruple-zeta one, in the DFT code (12 atoms): 112 s on 16 vCPUs (AMD EPYC).", "CCSD(T) in a triple-zeta basis, and MP2 in a quadruple-zeta one, in the DFT code (3 atoms): 9 s on 4 vCPUs (AMD EPYC).", "CCSD(T) in a triple-zeta basis, and MP2 in a quadruple-zeta one, in the DFT code (9 atoms): 9 s on 8 vCPUs (AMD EPYC).", "PBE0-D3(BJ) single points of the two unrelaxed fragments, in the DFT code (3 atoms): 8 s on 4 vCPUs (AMD EPYC)."]}